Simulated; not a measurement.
{"subject": "Segregation of Ta in place of Si to the coincidence interface of Si-terminated CoSi2(111) with N-terminated WC-type TaN(0001)", "series": ["Guests in place of Si at the coincidence interface of Si-terminated CoSi2(111) with N-terminated WC-type TaN(0001), in which the guest changes", "Ta in place of Si at the interfaces of CoSi2 (fluorite), in which the other material or the faces that meet changes"], "method": "Plane-wave PAW r²SCAN, at a cutoff of 510 eV, with no spin–orbit coupling, zero-point energy or entropy. The periodic cell has 189 sites and one guest for every 0.86 nm² of the interface, 9.9 Å from its images. Its size is fixed, and its second interface, whose atoms are held, is 15.2 Å away across the CoSi2. The learned potential PET-MAD proposed forms at the interface from 83 starts. r²SCAN relaxed 7 of those forms, mostly the likeliest to be lowest. The perfect crystal, in a cell of 96 sites, was searched likewise. Throughout, the perfect crystal included, the guest replaces one Si atom. It may prefer another sort of site, which isn't compared here. A guest beside a vacancy wasn't tried, and a large one may lie lower there. Nor was it tried on the sites of the TaN or inside that, where it may lie lower. Relaxations ran to 0.015 eV/Å, looser than the program's default, on 4 k-points with a Gaussian smearing of 0.25 eV. Each energy is a single point on 28 k-points, at a smearing of 0.15 eV, with a search for lower electronic states, extrapolated to no smearing. In those the program solves a few k-points and interpolates to the rest, which isn't its default, and the search's trials take a coarser mesh. The other cells' meshes are about as dense. The other methods are such single points on r²SCAN's lowest structures, scaled to their own volume of CoSi2: PBEsol (480 eV, lengths × 0.9993) and RPBE (480 eV, lengths × 1.0144). Neighbours are an element's atoms up to 1.25 times as far as its nearest. A segregation energy is a form's energy less that of the guest's lowest form in the perfect crystal, so a negative one means that the interface binds it. Whether the guest would dissolve or precipitate isn't tested.", "known_errors": "In our tests on 6 cases at interfaces, twice the area moved the lowest segregation energy by 0.04 eV on average (8% of the mean size, and at most 0.11 eV), and the change in the work of separation by 0.07 eV on average (8% of the mean size, and at most 0.18 eV). Harder searches on other potentials found a form over 0.05 eV lower, in the bulk or at the interface, in none of 20 random cases, and on the faces in 4 of 20. None of those tests had a compound wire or SiO2. ", "lab_check": "Too few measurements could be compared to pass or fail our segregation energies at interfaces. Against the only one, a loosely measured enthalpy at Al's interface with Al₂O₃, r²SCAN bound the guest too weakly, by 57% of the measured size.", "clean_interface": {"method": "r²SCAN", "surface_cells_of_wire_and_partner": [7, 12], "angle_between_their_shortest_lattice_vectors_deg": 10.9, "wire_strain_percent": 0, "partner_principal_strains_percent": [-2.2, -2.2], "wire_thickness_A": 15.2, "partner_thickness_A": 9.9, "wire_atoms_in_a_full_layer": 21, "wire_atoms_added_at_the_interface": 0, "wires_outer_layers": [{"atoms": 21, "spacing_from_the_partners_first_layer_A": 2.14}], "pairs_across_the_interface": {"Co-N": {"shortest_A": 2.03, "within_2.36_A": {"pairs_per_nm2": 7.0, "mean_A": 2.12}}, "Co-Ta": {"shortest_A": 3.08, "within_3.55_A": {"pairs_per_nm2": 3.5, "mean_A": 3.29}}, "Si-N": {"shortest_A": 1.7, "within_2.18_A": {"pairs_per_nm2": 14.0, "mean_A": 1.8}}, "Si-Ta": {"shortest_A": 2.53, "within_3.37_A": {"pairs_per_nm2": 12.8, "mean_A": 3.0}}}, "a_layer_of_the_wire": "It has 3 planes, over which its values are means. The outermost plane is 1.38 Å from the partner's first layer.", "work_of_parting_one_layer_within_the_wire_J_m2": 3.07, "found_by": "learned potentials' searches over translations and the number of the wire's formula units, with the lowest forms relaxed in r²SCAN. The orientation and termination were chosen, and the interface was kept sharp."}, "in_the_perfect_crystal": [{"form": "in place of Si", "r²SCAN": {"site_without_the_guest": {"neighbours": "4 Co at a mean 2.30 Å and 6 Si at a mean 2.66 Å", "Voronoi_volume_A3": 13.5}, "guest_to_neighbours_A": {"Co": [2.36, 2.36, 2.36, 2.36], "Si": [2.71, 2.71, 2.71, 2.71, 2.71, 2.71]}, "guest_Voronoi_volume_A3": 14.4, "largest_move_of_the_host_A": 0.06, "guest_Bader_charge_e": 1.37}}], "at_the_interface": [{"form": "in place of Si, 0.5 Å from the plane", "such_places_per_nm2": 1.17, "r²SCAN": {"site_without_the_guest": {"neighbours": "1 N at a mean 1.72 Å and 3 Co at a mean 2.30 Å", "Voronoi_volume_A3": 11.5}, "guest_off_that_site_A": 0.99, "guest_to_neighbours_A": {"N": [1.95, 2.02, 2.12], "Co": [2.42, 2.49, 2.55]}, "guest_Voronoi_volume_A3": 11.4, "largest_move_of_the_host_A": 0.71, "guest_Bader_charge_e": 2.0, "segregation_energy_eV": -1.7}}, {"form": "in place of Si, 0.6 Å from the plane", "such_places_per_nm2": 1.17, "r²SCAN": {"site_without_the_guest": {"neighbours": "2 N at a mean 1.79 Å and 3 Co at a mean 2.33 Å", "Voronoi_volume_A3": 10.1}, "guest_off_that_site_A": 0.39, "guest_to_neighbours_A": {"N": [1.96, 1.97, 2.14], "Co": [2.48, 2.55, 2.57]}, "guest_Voronoi_volume_A3": 11.4, "largest_move_of_the_host_A": 0.52, "guest_Bader_charge_e": 1.98, "segregation_energy_eV": -1.68}}, {"form": "in place of Si, 0.3 Å from the plane (the tightest site)", "such_places_per_nm2": 1.17, "r²SCAN": {"site_without_the_guest": {"neighbours": "3 N at a mean 1.81 Å and 2 Co at a mean 2.28 Å", "Voronoi_volume_A3": 9.5}, "guest_to_neighbours_A": {"N": [1.92, 1.99, 2.03], "Co": [2.4, 2.46, 2.74]}, "guest_Voronoi_volume_A3": 11.0, "largest_move_of_the_host_A": 0.2, "guest_Bader_charge_e": 1.97, "segregation_energy_eV": -1.63}}, {"form": "in place of Si, 0.3 Å from the plane", "such_places_per_nm2": 1.17, "r²SCAN": {"site_without_the_guest": {"neighbours": "3 N at a mean 1.89 Å and 3 Co at a mean 2.46 Å", "Voronoi_volume_A3": 10.0}, "guest_to_neighbours_A": {"N": [2.01, 2.04, 2.11], "Co": [2.47, 2.51, 2.55], "Ta": [2.7], "Si": [2.71, 2.74, 2.89, 3.22]}, "guest_Voronoi_volume_A3": 11.3, "largest_move_of_the_host_A": 0.29, "guest_Bader_charge_e": 1.99, "segregation_energy_eV": -1.46}}, {"form": "in place of Si, 0.6 Å from the plane", "such_places_per_nm2": 1.17, "r²SCAN": {"site_without_the_guest": {"neighbours": "1 N at a mean 1.71 Å and 3 Co at a mean 2.29 Å", "Voronoi_volume_A3": 11.7}, "guest_off_that_site_A": 0.9, "guest_to_neighbours_A": {"N": [1.95, 2.11], "Co": [2.51, 2.54, 2.76], "Si": [2.67, 2.74, 2.88, 3.09, 3.3]}, "guest_Voronoi_volume_A3": 12.1, "largest_move_of_the_host_A": 1.12, "guest_Bader_charge_e": 1.95, "segregation_energy_eV": -0.87}}, {"form": "in place of Si, 0.6 Å from the plane", "such_places_per_nm2": 1.17, "r²SCAN": {"site_without_the_guest": {"neighbours": "1 N at a mean 1.73 Å and 3 Co at a mean 2.38 Å", "Voronoi_volume_A3": 12.4}, "guest_off_that_site_A": 0.94, "guest_to_neighbours_A": {"N": [1.95, 2.0], "Co": [2.45, 2.46, 2.79], "Si": [2.62, 2.84, 2.94, 3.05]}, "guest_Voronoi_volume_A3": 12.1, "largest_move_of_the_host_A": 0.73, "guest_Bader_charge_e": 1.96, "segregation_energy_eV": -0.82}}, {"form": "in place of Si, 2.1 Å from the plane (the roomiest site)", "such_places_per_nm2": 1.17, "r²SCAN": {"site_without_the_guest": {"neighbours": "4 Co at a mean 2.36 Å, 6 Si at a mean 2.74 Å and 3 N at a mean 3.32 Å", "Voronoi_volume_A3": 13.8}, "guest_off_that_site_A": 0.31, "guest_to_neighbours_A": {"Co": [2.39, 2.44, 2.48, 2.49], "N": [2.51], "Si": [2.71, 2.71, 2.73, 2.85, 2.86, 2.9]}, "guest_Voronoi_volume_A3": 14.4, "largest_move_of_the_host_A": 0.42, "guest_Bader_charge_e": 1.43, "segregation_energy_eV": -0.34}}], "lowest_form": {"segregation_energy_eV": {"r²SCAN": -1.7, "PBEsol": -1.63, "RPBE": -1.51}, "agreement": "The methods agree on the sign. In r²SCAN, PBEsol and RPBE the interface binds the guest. They span 0.19 eV, or 11% of the largest."}, "cohesion": {"method": "The cell is parted between its two materials by 13 Å of vacuum, with a dipole correction, and relaxed. The change in the work of separation is the guest's energy on the faces less that in its lowest form at the interface (Rice and Wang's measure), so a positive one strengthens it and a negative one embrittles it. This is ideal brittle parting, with no plasticity, and it matters only as far as the guest gathers there. r²SCAN relaxed 3 of the potential's forms on the faces. The two materials stay joined at the cell's second interface.", "lab_check": "This sort missed its lab check, of the sign of a guest's effect on adhesion. With the guest in the lowest form that counted on either face, r²SCAN (in some cases r²SCAN+rVV10) had the right sign in 12 of 13 cases where it lowers a measured adhesion, and in 6 of 11 where it raises one (3 of 11 before we found values on oxides' faces unsound, and stopped counting them). With the guest kept on the wire's face those were 9 of 13 and 9 of 11. Most of the measurements are loose, and a bare face can be far more reactive than a real one.", "doubts": ["Some of these results are doubtful; see the notes after them."], "with_the_guest_on_the_face_of_the_wire": {"form": "in place of Si, 2.9 Å beneath the outermost plane of the face of CoSi2", "r²SCAN": {"site_without_the_guest": {"neighbours": "4 Co at a mean 2.31 Å and 6 Si at a mean 2.65 Å", "Voronoi_volume_A3": 13.5}, "guest_to_neighbours_A": {"Co": [2.36, 2.37, 2.37, 2.38], "Si": [2.69, 2.69, 2.69, 2.73, 2.74, 2.74]}, "guest_Voronoi_volume_A3": 14.5, "largest_move_of_the_host_A": 0.16, "guest_Bader_charge_e": 1.37, "change_in_work_function_eV": -0.01, "segregation_energy_eV": -0.38}, "change_in_work_of_separation_eV_per_guest": {"r²SCAN": 1.32, "PBEsol": 1.29, "RPBE": 1.2}}, "with_the_guest_on_the_face_of_the_other_material": {"form": "1.1 Å beyond the outermost plane of the face of TaN, with one Si site left empty on the other face", "r²SCAN": {"site_without_the_guest": {"neighbours": "3 Co at a mean 2.27 Å and 3 Si at a mean 2.60 Å"}, "guest_to_neighbours_A": {"N": [1.88, 1.88, 1.88]}, "largest_move_of_the_host_A": 0.21, "guest_Bader_charge_e": 2.15, "change_in_work_function_eV": -2.26}}, "notes_on_the_results": {"doubts": ["The clean CoSi2 parts more easily within itself, so this isn't where the joint would break, and its own atoms may also gain by staying on the other face.", "So its faces are metastable, and the value of a guest that disturbs them is unsure by up to about 1.6 eV."]}}, "structure": {"about": "The lowest form at the interface, relaxed in r²SCAN, in Å, from the guest outwards. The interface is normal to z.", "cell": [[9.396, 3.255, 0.0], [-7.517, 6.51, 0.0], [-0.775, 0.227, 25.058]], "atoms": "Ta 0.00 0.00 0.00; N -0.34 -1.54 1.14; N 1.54 0.73 1.08; N -1.34 1.33 0.96; Co -1.92 0.95 -1.14; Co 2.04 1.03 -0.97; Co 0.06 -2.33 -1.03; Si 0.16 1.97 -1.89; Si -1.68 -1.23 -1.97; Si 2.01 -1.22 -1.69; Ta 1.22 -0.91 2.47; Ta -1.65 -0.35 2.47; Ta 0.24 1.83 2.43; Si -1.62 2.95 -0.18; N 2.45 -2.13 1.13; Si -3.44 -0.63 -0.43; N -3.22 -0.92 1.23; N 0.66 3.44 1.08; Si 2.12 3.10 -0.07; Si 1.71 -3.43 0.08; Si -1.63 0.95 -3.39; Si -1.90 -3.42 -0.49; Ta -0.68 -3.05 2.52; Si 2.12 0.96 -3.27; Si 0.26 -2.32 -3.30; Si 4.03 0.01 -0.45; Ta 3.05 1.27 2.47; Co 0.21 4.03 -0.90; N -0.38 -1.43 3.96; N 1.49 0.74 3.93; Ta -2.61 2.31 2.47; N -1.32 1.27 3.94; N 0.62 -4.12 1.32; N -2.22 -3.56 1.20; N 4.31 0.19 1.22; Co 3.85 -2.24 -0.53; Co 0.26 2.06 -4.11; Si -3.59 2.27 -1.76; Co -1.52 -1.18 -4.24; Co 2.15 -1.21 -4.00; Co -3.65 -2.49 -1.66; Si 3.88 2.16 -1.71; N -4.27 1.78 1.23; Si 0.35 -0.10 -4.89; Ta 4.01 -1.48 2.46; Ta 2.14 -3.62 2.63; Ta -3.52 -2.54 2.48; N 2.46 -1.97 3.99; Ta -4.48 0.19 2.48; Co -5.02 1.02 -0.65; N -3.21 -0.90 3.95; N 0.54 3.46 3.95; Si 0.25 4.19 -3.22; Si -3.36 -2.21 -3.74; Si 3.95 -2.25 -3.21; Ta 1.18 -0.89 5.38; Ta -1.65 -0.35 5.38; Ta 0.24 1.83 5.36; Co -3.53 2.11 -4.00; N 0.55 -4.14 4.04; N -2.27 -3.61 3.96; N 4.31 0.18 3.95; N 5.22 -2.62 1.11; Si -1.63 3.16 -4.81; Si -3.49 -0.04 -4.88; Co 0.29 -4.53 -3.94; N -4.13 1.80 4.00; Co 4.07 2.05 -3.97; Si 2.18 3.10 -4.82; Si -1.54 -3.45 -4.86; Si 5.80 -1.48 -1.66; N -6.12 -0.30 1.21; Si 2.11 -3.38 -4.82; Ta -0.71 -3.05 5.42; Si -5.35 0.97 -3.15; Si 4.00 -0.13 -4.85; Ta 3.05 1.28 5.39; Ta -2.57 2.37 5.40; Si 0.31 2.00 -6.39; Si -1.54 -1.26 -6.48; Si 2.19 -1.25 -6.34; Ta 2.12 -3.60 5.45; Ta 4.00 -1.43 5.41; Ta -3.53 -2.52 5.40; N -0.40 -1.41 6.81; N 1.49 0.75 6.78; Ta -4.46 0.19 5.40; N 5.25 -2.53 3.94; N -1.33 1.29 6.81; Co 5.87 -1.18 -3.91; Co 0.35 -0.16 -7.19; N -6.04 -0.34 3.98; Si -3.47 2.02 -6.35; Ta 6.83 -1.98 2.43; N 2.43 -1.98 6.84; N -3.22 -0.89 6.83; N 0.56 3.48 6.82; Si -7.26 1.95 -1.63; Ta -7.28 0.78 2.56; Si 0.31 -4.53 -6.31; Si 4.07 2.02 -6.33; Co -1.59 3.10 -7.08; Co -3.45 -0.17 -7.15; N 0.55 -4.12 6.87; Co 2.21 3.07 -7.12; N -2.28 -3.58 6.86; Co -1.56 -3.46 -7.14; N 4.29 0.20 6.85; Si -1.56 0.91 -7.88; Co 2.16 -3.43 -7.10; N -4.13 1.83 6.85; Co 4.08 -0.15 -7.12; Si 0.32 -2.35 -7.94; Si 2.21 0.92 -7.95; Ta 1.18 -0.90 8.24; Ta 0.25 1.87 8.22; Ta -1.68 -0.32 8.29; Si 5.94 -1.24 -6.30; Si 0.32 4.14 -7.87; Ta -0.71 -2.99 8.35; Ta 6.81 -1.97 5.40; Ta 3.02 1.29 8.33; Si -3.44 -2.36 -7.95; N 5.25 -2.52 6.85; Ta -2.56 2.34 8.35; Ta -7.28 0.75 5.43; Si 4.05 -2.34 -7.84; N -6.04 -0.35 6.84; Ta 2.13 -3.61 8.34; Ta 3.97 -1.46 8.34; Ta -4.47 0.21 8.26; Ta -3.57 -2.50 8.34; Si 0.36 -0.21 -9.47; Si -5.32 0.91 -7.89; N 1.40 0.72 9.50; N -0.41 -1.29 9.61; N -1.19 1.30 9.66; Si -1.54 2.98 -9.36; Si -3.42 -0.25 -9.43; Si -1.50 -3.46 -9.43; Si 2.25 3.04 -9.43; N 2.31 -1.98 9.70; N 0.59 3.46 9.56; N -3.22 -0.84 9.69; Si 2.18 -3.48 -9.40; Si 4.07 -0.18 -9.41; Co -1.55 0.83 -10.18; Si 0.02 0.20 10.49; N 4.23 0.15 9.60; N -2.29 -3.56 9.60; Co 0.36 -2.37 -10.27; Co 2.23 0.89 -10.29; N 0.54 -4.06 9.74; N -4.13 1.76 9.71; Ta 6.82 -1.95 8.33; Co 0.37 4.09 -10.17; Ta -7.24 0.79 8.34; Co -3.39 -2.41 -10.34; Co 4.06 -2.42 -10.12; Si 0.32 1.92 -11.01; N 5.26 -2.53 9.59; Si -1.48 -1.32 -11.06; Si 2.25 -1.29 -11.03; N -5.97 -0.34 9.67; Si 1.58 -3.18 10.92; Co -5.26 0.85 -10.19; Si -4.31 0.13 10.77; Si -3.40 1.96 -10.96; Si 1.23 3.28 11.14; Si 3.61 0.06 11.21; Co -2.28 -0.99 11.55; Si 0.38 -4.55 -10.95; Co 1.69 -1.07 11.74; Co -0.66 2.03 11.74; Si 4.10 1.98 -11.06; Si -2.27 -3.30 11.29; Si -2.27 3.61 11.26; Si 5.95 -1.38 -10.59; Co 3.27 2.37 11.61; Si -1.60 0.78 -12.40; Co -4.09 2.18 11.70; Si 1.46 1.11 12.47; Co -0.29 -4.36 11.84; Si -0.34 -2.11 12.48; Si 0.43 4.08 -12.42; Si -4.15 -1.89 12.46; Si 4.19 -2.42 -12.39; Co 5.32 -0.89 12.35; Si -5.18 0.93 -12.43"}, "run_times": ["relaxations with the learned potential PET-MAD, which propose the guest's sites, 3 runs (96 to 189 atoms): 79 to 896 s each on 16 vCPUs (AMD EPYC, Intel Xeon).", "r²SCAN relaxation, 14 runs (96 to 189 atoms): 70 to 916 s each on 8 vCPUs (AMD EPYC, AMD EPYC 9755, Intel Xeon).", "r²SCAN single point, with a search for lower electronic states, in the DFT code, 2 runs (96 atoms): 477 to 797 s each on 8 vCPUs (AMD EPYC).", "PBEsol stresses of the perfect crystal, for its lattice, in the DFT code (3 atoms): 6 s on 16 vCPUs (AMD EPYC).", "PBEsol single point, with a search for lower electronic states, in the DFT code, 2 runs (96 atoms): 275 to 355 s each on 8 vCPUs (AMD EPYC, Intel Xeon).", "RPBE stresses of the perfect crystal, for its lattice, in the DFT code (3 atoms): 6 s on 16 vCPUs (AMD EPYC).", "RPBE single point, with a search for lower electronic states, in the DFT code, 2 runs (96 atoms): 225 to 256 s each on 8 vCPUs (AMD EPYC).", "r²SCAN single point, with a search for lower electronic states, in the DFT code, 2 runs (189 atoms): 1,253 to 3,521 s each on 16 vCPUs (AMD EPYC, Intel Xeon).", "r²SCAN single point, with a search for lower electronic states, in the DFT code, 9 runs (189 atoms): 77 to 299 s each on one H100.", "PBEsol single point, with a search for lower electronic states, in the DFT code, 4 runs (189 atoms): 28 to 54 s each on one H100.", "PBEsol single point, with a search for lower electronic states, in the DFT code, 2 runs (189 atoms): 30 to 63 s each on one H200.", "RPBE single point, with a search for lower electronic states, in the DFT code, 4 runs (189 atoms): 34 to 92 s each on one H100.", "RPBE single point, with a search for lower electronic states, in the DFT code, 2 runs (189 atoms): 41 to 115 s each on one H200.", "r²SCAN relaxation (189 atoms): 17 s on one H200.", "r²SCAN relaxation, 4 runs (189 atoms): 18 to 21 s each on one H100.", "r²SCAN single point, with a search for lower electronic states, in the DFT code (189 atoms): 285 s on one H200."]}